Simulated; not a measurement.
{"property": "hyperfine couplings of a paramagnetic defect, as ESR and ENDOR would see them", "host": "4H-SiC", "formula": "SiC", "defect": "F on a site of C next to an interstitial F", "symbol": "F_C–F_i", "charge": 1, "spin_S": "1/2", "lies_on": "the quasi-cubic site of C", "method": "Every coupling is calculated by DFT, and not measured, in the plane-wave PAW program VASP 6.6.1 (a patched build), with the tensors as in Szász, Hornos, Marsman and Gali (Phys. Rev. B 88, 075202). Each is under its method's name: the screened hybrid HSE06; DD-PBE0, an unscreened hybrid with a share of 1/ε∞ = 0.151 of exact exchange (with ε∞ from r²SCAN in our DFT code); the meta-GGA r²SCAN; or the GGA PBEsol. With less exact exchange a trapped carrier tends to spread further. The cell has 160 sites, on r²SCAN's lattice from our DFT code, with the Γ point alone, a cutoff of 400 eV and the PAW files C, F and Si_GW. The starting structure and the spin came from an earlier search over sites, shapes and spins, in r²SCAN and HSE06 in our DFT code. HSE06 relaxed it at that spin, aiming at forces under 0.05 eV/Å. Each method was then made self-consistent at that one structure and spin, from HSE06's orbitals. To show the one k-point's error, which is probably smaller in the hybrids, PBEsol was also run on a 2×2×2 Monkhorst–Pack mesh. The contact term includes VASP's perturbative term for the core's polarisation at C and F, which VASP finds with a GGA's potential in every method. It leaves out the frozen core's polarisation at Si. The calculation is scalar-relativistic, with no spin–orbit coupling, and so has no g shift and no orbital term. It has no vibrations either. Nuclear spins, moments and abundances are from EasySpin's table, after Stone (IAEA INDC(NDS)-0658 and 0650).", "lab_check": "For nuclei other than transition-metal guests' own, the method passed its check against 73 measured couplings of 45 centres: HSE06's median error in a coupling's size was 7%, with 65 within 30%. DD-PBE0's was 7%, r²SCAN's 10% and PBEsol's 19%. HSE06's median error in 16 measured quadrupole couplings' sizes was 8%, and 58 of 71 centres had the point group of their source's model. Signs weren't checked, and many of the measured values were read from abstracts or from others' tables. Another 8 measured centres have no finished calculation.", "known_error": "In tests in HSE06 on a few centres, the largest coupling of the atom with the most spin changed by up to 7% in a cell twice as large (5 centres, in SiC, AlN, Si₃N₄ and HfO₂), by up to 3% with a higher cutoff and finer grids (9 centres), and by under 1% when relaxed further (10). In the first two of those tests, weaker couplings changed by up to 11% and 6%. All of those were at the Γ point. For five more centres in smaller cells of InGaZnO₄, In₂O₃ and ZnO, three of them at a mean-value point, the higher cutoff and finer grids changed none by over 4%. In narrower gaps the spin reaches further, and the errors are larger: for Se⁺ in Si, in PBEsol, 512 sites on a mesh changed the nearest Si's coupling by about 20%, and a weaker one by over a factor of two. Each PAW file was tested on a few small radicals or free ions, against all-electron X2C in PySCF in the same functional, with the coupling's operator by our own code. Each isotope below has VASP's error in a for the worst test with s-like spin, and for the worst with pure p or d spin, whose a comes from polarisation alone, where there was such a test. Those errors are percentages of the all-electron HSE06 value, and a positive one lies on the side away from zero. With p or d spin, much of r²SCAN's and PBEsol's difference from HSE06 in a is this error in the core's treatment, so b and the atoms' spins compare the functionals more fairly. The field gradients weren't tested in that way. Quadrupole couplings of B, Zn, Ga, Ge and In may be somewhat off. Searching 61 defects again, with three times the random moves, found a lower state at 7 of their 183 stable charges (4%).", "definitions": "Couplings are for H = S·A·I, with the state's whole spin S, and include the sign of the isotope's magnetic moment. The isotropic part a is the contact term. The axial part b is half of the dipolar principal value of largest size, so an axial tensor has a + 2b along its axis and a − b across it. At g = 2, 28.0 MHz splits a line by 1 mT. Vzz is the electric field gradient's principal value of largest size, and η is |Vxx − Vyy|/|Vzz|. In the methods other than HSE06, b and Vzz are from the principal values whose axes lie nearest to HSE06's. An atom's spin is the net spin, in electrons, of all the space that is nearer to it than to any other atom, so a vacancy's is shared among its neighbours. The parts by angular momentum are those within its PAW sphere, which misses much of a diffuse orbital and can take in some of a neighbour's. Places are in Å from the defect's middle. They and the axes are in the Cartesian frame of the primitive cell below. A small v is a vacancy.", "notes": ["In HSE06 12% of the net spin lies on the half of the cell's atoms that are furthest from the defect and from its main spins, so its couplings probably depend on the cell's size.", "In PBEsol on the mesh a level is partly filled, or a filled one lies above an empty one, so there the state isn't a gapped ground state at this spin."], "structure_in_HSE06": {"in_words": "One F lies between the sites, with 2 Si at 1.76 to 1.82 Å and 1 F at 2.04 Å. One F lies between the sites, with 2 Si at 1.76 to 1.80 Å and 1 F at 2.04 Å. Those two atoms are 2.04 Å apart.", "atoms_as_element_x_y_z_spin": ["F 0.72 -0.39 -0.60 0.03", "F -0.72 0.39 0.60 0.03", "Si 0.11 -0.06 -2.21 0.04", "Si -1.80 -0.99 0.78 0.08", "Si -0.03 2.05 0.78 0.12", "Si 1.84 -1.06 0.67 0.13", "C -3.14 -0.01 0.01 0.00", "C -1.56 2.71 0.01 0.01", "C 1.62 0.89 -2.59 0.00", "C -1.56 -0.94 2.60 0.00", "C 0.04 -1.84 -2.58 0.00", "C 0.03 1.81 2.60 0.00", "C 3.19 -0.01 0.00 0.01", "C 1.60 -2.74 0.00 0.01"]}, "spin_on_all_atoms_by_element": {"HSE06": {"C": 0.21, "F": 0.06, "Si": 0.73}, "DD-PBE0": {"C": 0.21, "F": 0.06, "Si": 0.73}, "r²SCAN": {"C": 0.2, "F": 0.06, "Si": 0.74}, "PBEsol": {"C": 0.24, "F": 0.06, "Si": 0.7}, "PBEsol on the mesh": {"C": 0.26, "F": 0.06, "Si": 0.69}}, "isotopes": {"¹⁹F": {"I": "1/2", "γ/2π_MHz/T": 40.078, "natural_abundance_percent": 100.0, "tests_on_radicals": {"with s-like spin": {"all_electron_a_in_HSE06_MHz": 999, "VASP's_error_percent": {"HSE06": -1, "r²SCAN": 7, "PBEsol": 0}}, "with pure p spin": {"all_electron_a_in_HSE06_MHz": 153, "VASP's_error_percent": {"HSE06": 32, "r²SCAN": 205, "PBEsol": 59}}, "VASP's_error_in_b_in_HSE06_percent": 1}}, "²⁹Si": {"I": "1/2", "γ/2π_MHz/T": -8.465, "natural_abundance_percent": 4.6832, "tests_on_radicals": {"with s-like spin": {"all_electron_a_in_HSE06_MHz": -416, "VASP's_error_percent": {"HSE06": 1, "r²SCAN": -5, "PBEsol": 2}}, "with pure p spin": {"all_electron_a_in_HSE06_MHz": -145, "VASP's_error_percent": {"HSE06": 3, "r²SCAN": -15, "PBEsol": 8}}, "VASP's_error_in_b_in_HSE06_percent": -1}}, "¹³C": {"I": "1/2", "γ/2π_MHz/T": 10.708, "natural_abundance_percent": 1.07, "tests_on_radicals": {"with s-like spin": {"all_electron_a_in_HSE06_MHz": 288, "VASP's_error_percent": {"HSE06": 1, "r²SCAN": 9, "PBEsol": 5}}, "with pure p spin": {"all_electron_a_in_HSE06_MHz": 83.2, "VASP's_error_percent": {"HSE06": 5, "r²SCAN": 40, "PBEsol": 19}}, "VASP's_error_in_b_in_HSE06_percent": 3}}}, "about_the_shells": "No symmetry was imposed on the runs. The approximate point group has those of the crystal's operations that keep the nearby atoms within 0.07 Å (0.2 Å in a flexible network, if its bonds match), and the main spins and their couplings within 15%, in HSE06 or on a mesh if one was run. Spins and tensors are averaged over it, since the supercell and its k-point often have less symmetry than the defect. Where they split like nuclei by more than that, the group found is too low. A shell is the nuclei of one element that lie about as far from the defect's middle and whose principal values match within about 5% of the largest, by symmetry or by chance. Its values are their mean, and its place, neighbours and axis are those of one of them. Only the defect's own atoms, those with the most spin and the most strongly coupled are given, and none that lies nearly as close to the defect's image in the next cell. The values are for one frozen structure, whose spin can be gathered on fewer atoms than ESR finds. A real centre that hops or tunnels between like distortions shows their average, and one on another of the host's sites may differ.", "approximate_point_group": "C1", "shells": [{"nucleus": "¹⁹F", "count": 1, "role": "the defect's own", "place_Å": "-0.72 0.39 0.60", "from_the_nearest_atom_with_the_most_spin_Å": 2.95, "neighbours": "2 Si at 1.76 to 1.80 Å", "spin_on_each_atom": {"HSE06": 0.031, "DD-PBE0": 0.031, "r²SCAN": 0.03, "PBEsol": 0.03, "PBEsol on the mesh": 0.029}, "spin_in_its_sphere_in_HSE06": {"s": 0.009, "p": -0.003}, "isotropic_a_MHz": {"HSE06": 895, "DD-PBE0": 881, "r²SCAN": 842, "PBEsol": 843, "PBEsol on the mesh": 776}, "core's_part_of_a_in_HSE06_MHz": 22.6, "axial_b_MHz": {"HSE06": -8.37, "DD-PBE0": -7.39, "r²SCAN": -7.33, "PBEsol": -4.97, "PBEsol on the mesh": -5.92}, "principal_values_in_HSE06_MHz": [909, 897, 878], "axis_of_b_in_HSE06": "0.41 0.91 0.04"}, {"nucleus": "¹⁹F", "count": 1, "role": "the defect's own", "place_Å": "0.72 -0.39 -0.60", "from_the_nearest_atom_with_the_most_spin_Å": 1.82, "neighbours": "2 Si at 1.76 to 1.82 Å", "spin_on_each_atom": {"HSE06": 0.032, "DD-PBE0": 0.031, "r²SCAN": 0.03, "PBEsol": 0.03, "PBEsol on the mesh": 0.029}, "spin_in_its_sphere_in_HSE06": {"s": 0.008, "p": -0.001}, "isotropic_a_MHz": {"HSE06": 788, "DD-PBE0": 773, "r²SCAN": 739, "PBEsol": 739, "PBEsol on the mesh": 684}, "core's_part_of_a_in_HSE06_MHz": 16.7, "axial_b_MHz": {"HSE06": 7.18, "DD-PBE0": 6.91, "r²SCAN": 6.68, "PBEsol": 6.31, "PBEsol on the mesh": 7.22}, "principal_values_in_HSE06_MHz": [802, 785, 776], "axis_of_b_in_HSE06": "-0.37 0.30 0.88"}, {"nucleus": "²⁹Si", "count": 1, "place_Å": "0.01 -0.01 3.16", "from_the_nearest_atom_with_the_most_spin_Å": 3.26, "neighbours": "4 C at 1.89 to 1.91 Å", "spin_on_each_atom": {"HSE06": 0.017, "DD-PBE0": 0.017, "r²SCAN": 0.018, "PBEsol": 0.017, "PBEsol on the mesh": 0.015}, "spin_in_its_sphere_in_HSE06": {"s": 0.014, "p": 0.001, "d": 0.001}, "isotropic_a_MHz": {"HSE06": -131, "DD-PBE0": -129, "r²SCAN": -130, "PBEsol": -120, "PBEsol on the mesh": -111}, "axial_b_MHz": {"HSE06": -0.48, "DD-PBE0": -0.5, "r²SCAN": -0.4, "PBEsol": -0.55, "PBEsol on the mesh": -0.33}, "principal_values_in_HSE06_MHz": [-132, -131, -131], "axis_of_b_in_HSE06": "-0.49 -0.04 0.87"}, {"nucleus": "²⁹Si", "count": 1, "role": "the one with the most spin in HSE06", "place_Å": "1.84 -1.06 0.67", "neighbours": "1 F at 1.82 Å and 3 C at 1.83 to 1.86 Å", "spin_on_each_atom": {"HSE06": 0.127, "DD-PBE0": 0.124, "r²SCAN": 0.131, "PBEsol": 0.113, "PBEsol on the mesh": 0.103}, "spin_in_its_sphere_in_HSE06": {"s": 0.005, "p": 0.053, "d": 0.003}, "isotropic_a_MHz": {"HSE06": -40.7, "DD-PBE0": -38.4, "r²SCAN": -58.6, "PBEsol": -34.1, "PBEsol on the mesh": -28.5}, "axial_b_MHz": {"HSE06": -17.4, "DD-PBE0": -17.3, "r²SCAN": -17.8, "PBEsol": -16.1, "PBEsol on the mesh": -15.1}, "principal_values_in_HSE06_MHz": [-75.5, -23.8, -23.0], "axis_of_b_in_HSE06": "0.84 -0.46 0.30"}, {"nucleus": "²⁹Si", "count": 1, "place_Å": "-0.03 2.05 0.78", "from_the_nearest_atom_with_the_most_spin_Å": 3.63, "neighbours": "1 F at 1.80 Å and 3 C at 1.83 to 1.85 Å", "spin_on_each_atom": {"HSE06": 0.125, "DD-PBE0": 0.123, "r²SCAN": 0.13, "PBEsol": 0.111, "PBEsol on the mesh": 0.102}, "spin_in_its_sphere_in_HSE06": {"s": 0.005, "p": 0.054, "d": 0.003}, "isotropic_a_MHz": {"HSE06": -36.1, "DD-PBE0": -33.7, "r²SCAN": -53.4, "PBEsol": -29.2, "PBEsol on the mesh": -30.0}, "axial_b_MHz": {"HSE06": -17.8, "DD-PBE0": -17.7, "r²SCAN": -18.4, "PBEsol": -16.6, "PBEsol on the mesh": -15.3}, "principal_values_in_HSE06_MHz": [-71.7, -18.5, -17.9], "axis_of_b_in_HSE06": "0.02 0.95 0.31"}, {"nucleus": "²⁹Si", "count": 1, "place_Å": "-1.80 -0.99 0.78", "from_the_nearest_atom_with_the_most_spin_Å": 3.64, "neighbours": "1 F at 1.76 Å and 3 C at 1.83 to 1.85 Å", "spin_on_each_atom": {"HSE06": 0.084, "DD-PBE0": 0.084, "r²SCAN": 0.086, "PBEsol": 0.08, "PBEsol on the mesh": 0.081}, "spin_in_its_sphere_in_HSE06": {"s": 0.003, "p": 0.038, "d": 0.002}, "isotropic_a_MHz": {"HSE06": -24.9, "DD-PBE0": -23.7, "r²SCAN": -36.8, "PBEsol": -21.7, "PBEsol on the mesh": -23.5}, "axial_b_MHz": {"HSE06": -12.4, "DD-PBE0": -12.6, "r²SCAN": -12.7, "PBEsol": -12.4, "PBEsol on the mesh": -12.2}, "principal_values_in_HSE06_MHz": [-49.7, -12.7, -12.3], "axis_of_b_in_HSE06": "0.83 0.49 -0.25"}, {"nucleus": "²⁹Si", "count": 1, "place_Å": "0.11 -0.06 -2.21", "from_the_nearest_atom_with_the_most_spin_Å": 3.51, "neighbours": "1 F at 1.76 Å and 3 C at 1.83 to 1.85 Å", "spin_on_each_atom": {"HSE06": 0.045, "DD-PBE0": 0.045, "r²SCAN": 0.044, "PBEsol": 0.044, "PBEsol on the mesh": 0.044}, "spin_in_its_sphere_in_HSE06": {"s": 0.002, "p": 0.023}, "isotropic_a_MHz": {"HSE06": -12.9, "DD-PBE0": -12.5, "r²SCAN": -19.5, "PBEsol": -12.2, "PBEsol on the mesh": -11.2}, "axial_b_MHz": {"HSE06": -7.78, "DD-PBE0": -7.87, "r²SCAN": -7.65, "PBEsol": -7.86, "PBEsol on the mesh": -7.66}, "principal_values_in_HSE06_MHz": [-28.5, -5.24, -5.06], "axis_of_b_in_HSE06": "0.07 0.01 1.00"}, {"nucleus": "¹³C", "count": 1, "place_Å": "3.09 5.31 0.01", "from_the_nearest_atom_with_the_most_spin_Å": 6.52, "neighbours": "4 Si at 1.88 to 1.89 Å", "spin_on_each_atom": {"HSE06": 0.01, "DD-PBE0": 0.01, "r²SCAN": 0.01, "PBEsol": 0.01, "PBEsol on the mesh": 0.01}, "spin_in_its_sphere_in_HSE06": {"s": 0.002, "p": 0.004}, "isotropic_a_MHz": {"HSE06": 17.3, "DD-PBE0": 17.0, "r²SCAN": 17.9, "PBEsol": 16.6, "PBEsol on the mesh": 19.7}, "core's_part_of_a_in_HSE06_MHz": -0.4, "axial_b_MHz": {"HSE06": 0.76, "DD-PBE0": 0.76, "r²SCAN": 0.8, "PBEsol": 0.77, "PBEsol on the mesh": 0.61}, "principal_values_in_HSE06_MHz": [18.8, 16.5, 16.5], "axis_of_b_in_HSE06": "0.56 0.75 -0.35"}], "agreement_between_methods": {"about": "Each is against HSE06. The overlap is 1 − Σ|s − s′|/Σ(|s| + |s′|) over all atoms, and is 1 where their spins are the same. The counts and the mean are over the shells above that have a principal value of 5 MHz or more in HSE06, and the mean is of the changes' sizes, in the principal value whose axis lies nearest to that of HSE06's largest.", "DD-PBE0": {"overlap_of_the_atoms'_spins": 0.99, "shells_with_the_same_sign_of_a": "8 of 8", "same_strongest_shell": true, "mean_change_in_the_largest_principal_value_percent": 2}, "r²SCAN": {"overlap_of_the_atoms'_spins": 0.98, "shells_with_the_same_sign_of_a": "8 of 8", "same_strongest_shell": true, "mean_change_in_the_largest_principal_value_percent": 14}, "PBEsol": {"overlap_of_the_atoms'_spins": 0.95, "shells_with_the_same_sign_of_a": "8 of 8", "same_strongest_shell": true, "mean_change_in_the_largest_principal_value_percent": 7}}, "host_crystal": {"space_group": "P6_3mc", "primitive_cell_Å": ["3.0779 0.0000 0.0000", "-1.5390 2.6655 0.0000", "0.0000 0.0000 10.0772"], "supercell_matrix": [[0, 4, 0], [2, -1, -1], [-5, -2, 0]], "nearest_image_Å": 12.3}, "run_times": ["a rough start in PBEsol or PBEsol+U, an HSE06 relaxation, and the couplings in HSE06 and then in the three other methods, and in PBEsol on a mesh, in VASP (161 atoms): 5,527 s on 16 vCPUs (AMD EPYC)."]}